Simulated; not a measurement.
{"formula": "TiVN2", "space_group": "P4/mmm", "property": "a calculation that gave no result", "of": {"calculation": "a search for hops in a learned potential", "settings": {"ion": "N", "by": "interstitial"}}, "method": {"name": "a search for hops in a learned potential, for the crystal as relaxed in r²SCAN", "program": "UPET 0.3.1, and the DFT code"}, "notes": ["The remaining notes are on the crystal's structure and ground state.", "r²SCAN can give a metal moments that are too large, or that the real one lacks, and can choose the wrong order."], "caution": "Some of these results are doubtful; see the notes after them.", "structure": {"cell": {"a": 2.975, "c": 4.195}, "sites": [["Ti", "1a", 0, 0, 0], ["V", "1d", 0.5, 0.5, 0.5], ["N", "1b", 0, 0, 0.5], ["N", "1c", 0.5, 0.5, 0]], "relaxed_in": "r²SCAN", "starting_structure": "an ordered model of a disordered alloy, made by putting other elements into a structure from the Materials Project or the Crystallography Open Database and relaxing it with the learned potential PET-OMat"}, "ground_state": {"method": "r²SCAN", "program": "dft", "energy_above_hull_meV_per_atom": 25, "magnetic_order": "antiferromagnetic"}, "notes_on_the_results": {"notes": ["No barrier is given for interstitial N, since the search in the learned potential failed to reach the saddle of a hop that may decide the barrier. So DFT had no sound path to calculate. The search ran in the learned potential PET-OMat, in a supercell of 64 atoms that repeats every 8.4 Å, with the crystal's lattice held. The interstitial and its saddles were then relaxed again in a cell of 320 atoms (15.7 Å), whose energies are given. In PET-OMat the perfect supercell is slightly unstable: relaxed from small random shifts, its atoms end up to 0.13 Å from their sites, and its energy falls by 3.0 meV per atom, or 0.19 eV in all. The hops are those of the distorted supercell, with one of each kind standing for the rest. The interstitial can rest in several forms. Form A is at (0.00, 0.22, 0.50), with 2 V at 1.93 Å and 1 N at 1.31 Å. Form B, which is 1.03 eV higher, is at (0.40, 0.40, 0.13), with 1 V at 1.89 Å, 3 Ti at 1.94 to 2.23 Å and 1 N at 1.32 Å. Form C, which is 1.67 eV higher, is at (0.00, 0.50, 0.34), with 2 V at 1.86 Å and 2 Ti at 1.95 Å. Energies are counted from the interstitial's lowest form. The interstitial's lowest hops are one from form A to form A, of 0.66 Å along a, with its saddle at 0.80 eV in the smaller cell; one from form B to form B, of 0.68 Å, at 1.15 eV in the smaller cell; one from form B to form C, in which 2 atoms move together, by 2.66 and 1.61 Å, at 1.68 eV in the smaller cell; another from form B to form B, of 0.68 Å, at 2.17 eV in the smaller cell. A saddle that is given only for the smaller cell couldn't be followed into the larger. Of 34 candidate hops, 4 were followed to a saddle. As the potential relaxes them, without DFT, the hops that it followed to a saddle cross the crystal in the ab plane at 1.68 eV, which is at best an upper limit. That figure doesn't count as a value. As the potential relaxes it, a form of the interstitial has equivalent places 0.6 Å apart, which the search counts as one. No saddle was sought for the step between them, so if the path needs that step, the barrier may be higher. Halfway along, and roughly relaxed by the potential in the smaller cell, one hop whose saddle wasn't reached lies at 1.01 eV. The search broke down there, so that is no result. Its band had its highest image at 22.03 eV when given up, which is no result either. Every barrier, place, length and energy here, but the perfect crystal's, comes from structures that the learned potential relaxed and DFT didn't. Fixed settings of the search for hops, unless a run says otherwise: BFGS relaxes the defect's forms to 0.015 eV/Å or for 150 steps, whichever comes first. A band starts with 5 to 9 images between its ends, and has springs of 1 eV/Å² and the improved tangent. FIRE moves it to 0.3 eV/Å or for 25 steps, and then, with its top image climbing and looser limits for the others, to 0.04 eV/Å or for 80 steps. A band that passes a resting place is split there. A top image that hasn't settled is then moved on its own, by BFGS. A hop is given up if its ends relax to other places, if over 0.12 eV/Å is left on its top image, or if an atom jumps over 2.2 Å between images. In a larger cell BFGS relaxes each form and saddle to 0.01 eV/Å or for 110 steps, with a saddle kept from moving along its band. Any band still running 120 minutes into the search is stopped, and so is any relaxation at 180 minutes. Within one search, any second potential only recalculates the energies, with no atom moved, and its figures aren't given here.", "In hindsight, the atoms don't move in step in the hop whose moves are 2.66 and 1.61 Å, though they're said to move together. At the top of its path, at least one of them has under a third of the fastest one's pace, for the length of its move.", "The remaining notes are on the crystal's structure and ground state.", "In its magnetic order, a distortion strains the crystal by up to 0.3%, which is averaged out in the structure that is given."]}, "run_times": {"this_calculation": ["The learned potential PET-OMat, relaxations and nudged elastic bands for an interstitial's hops (65 atoms, at least 4 paths, minima and saddles relaxed again with 321 atoms): 93 min on 16 vCPUs (Intel Xeon)."]}}